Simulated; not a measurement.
{"formula": "PdH", "space_group": "Fm-3m", "property": "the elastic constants, and the bulk, shear and Young's moduli", "method": {"name": "small strains, starting from the crystal as relaxed in vdW-DF-cx", "program": "VASP 6.6.1", "run_in": "vdW-DF-cx", "as_run": ["VASP strained the relaxed crystal, in vdW-DF-cx."], "in_general": "The cell is strained slightly along each independent direction, its atoms are relaxed, and the elastic constants are read from the stresses, in the ground state's own method and magnetic order. The moduli are Hill's means for a dense polycrystal at 0 K. They say how a perfect crystal gives at first, and nothing of when it yields or breaks. Our DFT code, VASP or ABINIT gives the forces and stresses, and our own scripts fit the constants to them. Outside our DFT code they also relax the atoms, and they correct VASP's stress for its cutoff."}, "notes": ["VASP strained the relaxed crystal, in vdW-DF-cx."], "values": {"bulk_modulus_in_GPa": 197, "shear_modulus_in_GPa": 44, "Young's_modulus_in_GPa": 124}, "structure": {"cell": {"a": 4.084}, "sites": [["Pd", "4a", 0, 0, 0], ["H", "4b", 0.5, 0.5, 0.5]], "relaxed_in": "vdW-DF-cx", "starting_structure": "a measured one from the Crystallography Open Database"}, "notes_on_the_results": {"notes": ["Elastic constants in GPa (atoms relaxed under strains of about 2%): C₁₁ = 232, C₁₂ = 180, C₄₄ = 63.1.", "A polycrystal, by Hill's mean: bulk modulus 197 GPa, shear modulus 44.3 GPa, Young's modulus 124 GPa, Poisson's ratio 0.40."]}, "run_times": {"this_calculation": ["The learned potential PET-OMat, finite-difference Hessian to precondition DFT's relaxation, 2 runs (2 atoms): 1 s each on 4 vCPUs (Intel Xeon).", "VASP, vdW-DF-cx relaxation in a fixed cell for the elastic constants, 2 runs (2 atoms, 28×28×28 k-mesh, 1 step): 79 s to 1.7 min each on 16 vCPUs.", "Together these used 49 vCPU-minutes."]}}